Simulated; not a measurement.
{"formula": "SrPdBi", "space_group": "I4_1md", "property": "orbital make-up of the electronic states", "method": {"name": "r²SCAN+rVV10, with Löwdin's projections of the states", "program": "our DFT code", "known_error": "In our tests on 61 crystals, our DFT code and VASP agreed within 0.05 eV on a centre and 1 point on a share nine times in ten, but another choice of orbitals often changes a share by 10 to 60% of itself, and typically moves a centre by 0.1 eV, or by 0.3 for an early metal's d and 0.7 for a metal's p."}, "notes": ["Our DFT code projects the states on free atoms' orbitals, made orthogonal by Löwdin's method, and our own script averages over energy, so counts and shares are approximate.", "A shell's centre is the mean energy of the middle 80% of its filled states, over all its element's atoms, and its marks are the means around their 10% and 90% points. Its count includes its share of the bonds, so a formally empty shell has one too.", "Energies are from the Fermi level, and states are counted down to −12 eV, or −17 for Bi 6s and Bi 6p. A shell may have gaps between its marks, so its centre is a mean and needn't be a level. Weight in a distant band can pull a mark far out, and the centre too.", "Densities of states are of both spins, and are converged to about 5%, except beside narrow peaks and in dips. Those at the Fermi level are averaged over about 0.1 eV, so beside a steep edge they take in its tail.", "The rest of the states lies in shells that aren't named, such as most elements' outer s, or in no orbital, as between the atoms. Most metals' empty p shells aren't projected on, so their neighbours' counts and shares take in part of that weight.", "The empty d shell of Sr is projected on for the shares, and not for the counts.", "The d shell of Sr is wide enough to take in part of the neighbours' states, so its weight at the Fermi level can be too high.", "These states are calculated without spin–orbit coupling, which would split Bi 6p."], "caution": "The crystal's structure or ground state is in some doubt; see the notes after the results.", "values": {"filled_shells": {"Pd 4d": {"electrons_per_atom": 9.5, "centre_eV": -2.69, "lower_mark_eV": -3.8, "upper_mark_eV": -1.5}, "Bi 6s": {"electrons_per_atom": 1.8, "centre_eV": -10.93, "lower_mark_eV": -11.2, "upper_mark_eV": -7.5}, "Bi 6p": {"electrons_per_atom": 4.1, "centre_eV": -2.31, "lower_mark_eV": -4.2, "upper_mark_eV": -0.4}}, "states_at_the_fermi_level_per_eV_per_atom": 0.37, "mean_states_per_eV_per_atom_in_ranges_from_the_fermi_level": {"−1.5 to 0 eV": 0.67, "−0.3 to 0 eV": 0.46, "0 to 0.3 eV": 0.35, "0 to 1.5 eV": 0.33}, "shares_at_the_fermi_level_percent": {"Bi 6p": 49, "Pd 4d": 24, "Sr 4d": 18, "Bi 6s": 1, "the rest": 7}, "states_at_the_fermi_level_per_eV_per_atom_of_its_element": {"Sr 4d": 0.2, "Pd 4d": 0.27, "Bi 6s": 0.015, "Bi 6p": 0.55}}, "structure": {"cell": {"a": 4.556, "c": 16.395}, "sites": [["Sr", "4a", 0, 0, 0], ["Pd", "4a", 0, 0, 0.421], ["Bi", "4a", 0, 0, 0.5845]], "relaxed_in": "r²SCAN+rVV10", "starting_structure": "a calculated one from the Alexandria database"}, "ground_state": {"method": "r²SCAN+rVV10", "program": "our DFT code", "energy_above_hull_meV_per_atom": 30, "magnetic_order": "none"}, "notes_on_the_results": {"notes": ["Within 1.5 eV of the Fermi level the density of states, per eV and atom and averaged over about 0.1 eV, is highest (0.79) at −0.75 eV. Within 1.5 eV of the Fermi level it is lowest (0.29) at +0.90 eV.", "The remaining notes are on the crystal's structure and ground state.", "The crystal lies 30 meV per atom above another structure of this formula, one built by analogy with a form of CaPdBi, in space group Pnma."]}, "run_times": {"this_property": ["Our DFT code, r²SCAN+rVV10 single point with density of states, 2 runs (6 atoms, 8×8×8 k-mesh, 15×15×15 k-mesh for the density of states): 50 s each on 16 vCPUs (Intel Xeon).", "Of these, the runs added for the analysis of the shells (methods run: r²SCAN+rVV10) used 13 vCPU-minutes.", "Of these, the runs added for the analysis of the Fermi level (methods run: r²SCAN+rVV10) used 13 vCPU-minutes.", "A calculation may also rest on runs that weren't added for it."]}}